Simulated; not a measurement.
{"property": "migration barrier of a dopant or an impurity", "host": "TiO2", "host_structure": "anatase", "guest": "C", "defect": "interstitial C", "charge": 4, "unpaired_electrons": 0, "choice_of_charge": "A rough first look in r²SCAN tried the charges +4, +2, 0 and −2. This one was taken as the lowest of those over part of the gap. It needn't be the stable one at a given Fermi level.", "definition": "The highest point of the lowest path that was found on which the guest can travel without end in at least one direction, counted from the defect's lowest form (a form is a relaxed local minimum), at a fixed charge and spin. As for diffusion in equilibrium, the path needn't pass through that form, though a guest that starts there has to get out of it first. The guest may take a host atom's site while that atom stays beside it (within 3.3 Å for the lowest form, unless the path has a lower one, and about 4.7 Å on the way, or 0.3 Å more in the larger cell). It leaves out the energy to form the defect, and any trapping at others.", "method": "Plane-wave PAW DFT in our DFT code, on the host's r²SCAN lattice, with the supercell fixed and all atoms free. Forms were relaxed from many starts and joined by climbing-image elastic bands, in r²SCAN at 420 eV, in 96 sites with one mean-value k-point. The search then went on from its low forms and hops in 216 sites with one mean-value k-point. In all it took 103 relaxations and 71 bands in r²SCAN. r²SCAN's barrier is from single points on the deciding structures, at 520 eV with 2×2×2 k-points. HSE06's adds to each of those the change from r²SCAN to HSE06 in the 96-site cell, where both relaxed the forms and the bands. HSE06 had no search of its own. The barrier has no spin polarisation. Single points at 420 eV, with the searches' k-points, then tested the lowest form and the highest saddle against r²SCAN's triplet and, if that lay under 2.5 eV above, against a start with opposite spins. Warnings about magnetism can come from those. A charged cell has a uniform background, and no correction, which would nearly cancel in a barrier. There is no zero-point, thermal, spin–orbit or added dispersion term.", "known_errors": "Against measured barriers of interstitials, r²SCAN missed 13 in covalent semiconductors, mostly silicon, by 0.11 eV on average (at worst 0.75 too low); 5 of H, Li and He in TiO₂, SnO₂ and In₂O₃ by 0.42 eV on average (at worst 1.15 too low); and 10 loosely measured ones, most in nitrides, by 0.43 eV on average (at worst 1.15 too low). HSE06 did about as well. None was of a halogen or in HfO₂, ZrO₂ or Al₂O₃, and a measured barrier can include trapping or be along a harder direction. The search can miss a lower form or path. A second one, with other random starts and twice the effort, moved 3 of 97 barriers by over 0.1 eV. VASP, on the same structures, came within 0.02 eV of 18 r²SCAN barriers of closed-shell defects in hosts with a gap, on average, and 0.11 at worst.", "migration_barrier_eV": {"r2SCAN": 1.41, "HSE06": 1.27}, "r2SCAN_barrier_is_for_travel": "in all three dimensions", "directions": {"about": "These are r²SCAN's as relaxed, and those by extent count from form A. Directions and planes are in the conventional cell, and stand for their equivalents, which together may span more dimensions than one path does. All but the lowest had a lighter search, and so are upper bounds.", "r2SCAN_barriers_by_extent_of_travel_eV": {"in all three dimensions": 1.41}}, "path": {"about": "Structures and energies here are r²SCAN's as relaxed, before the final single points, and energies count from form A. A letter stands for all of a form's copies by symmetry, and a hop may be taken either way. Up to five of the lowest forms are listed, with those on the path. Other atoms than those named may lie well off their sites.", "forms": {"A": {"r2SCAN_energy_eV": 0.0, "is": "C between the sites. Nearest to the guest are 3 O at 1.27 to 1.30 Å."}, "B": {"r2SCAN_energy_eV": 0.45, "is": "C between the sites. Nearest to the guest are 3 O at 1.26 to 1.32 Å."}, "C": {"r2SCAN_energy_eV": 0.53, "is": "C between the sites. Nearest to the guest are 4 O at 1.38 to 1.43 Å."}, "D": {"r2SCAN_energy_eV": 0.66, "is": "C between the sites. Nearest to the guest are 3 O at 1.27 to 1.29 Å."}, "E": {"r2SCAN_energy_eV": 0.8, "is": "C between the sites. Nearest to the guest are 3 O at 1.29 to 1.30 Å."}}, "hops": [{"hop": 1, "between": ["A", "C"], "largest_moves": "O by 1.0 Å and C by 0.5 Å", "r2SCAN_energies_along_it_eV": [0.0, 0.12, 0.47, 0.97, 0.53]}, {"hop": 2, "between": ["C", "B"], "largest_moves": "O by 0.7 Å and C by 0.6 Å", "r2SCAN_energies_along_it_eV": [0.53, 0.89, 0.67, 0.49, 0.45]}, {"hop": 3, "between": ["B", "B"], "largest_moves": "C by 1.4 Å", "r2SCAN_energies_along_it_eV": [0.45, 0.76, 1.41, 0.67, 0.45], "is_the_highest": true}], "a_sequence_of_hops_that_repeats": [1, 2, 3, 2, 1], "at_the_highest_saddle": "Nearest to the guest are 4 O at 1.32 to 1.57 Å."}, "r2SCAN_as_relaxed_by_sites_in_the_supercell_eV": {"96": 1.54, "216": 1.41, "96, for the larger cell's form and saddle": 1.53}, "structures": {"about": "The cells are the host's r²SCAN ones. The atoms are those within 4.5 Å of the guest, in Å from it, as r²SCAN relaxed them. The saddle needn't lie beside the lowest form.", "space_group": "I4_1/amd (141)", "conventional_cell_ang": [[3.778, 0.0, 0.0], [0.0, 3.778, 0.0], [0.0, 0.0, 9.583]], "supercell_ang": [[0.0, 11.334, -9.583], [-11.334, 0.0, -9.583], [-11.334, 0.0, 9.583]], "lowest_form": ["C 0.00 0.00 0.00", "O 1.16 -0.53 0.09", "O -1.16 -0.53 0.10", "O 0.00 1.28 -0.20", "Ti 2.10 1.56 -0.06", "Ti -2.10 1.56 -0.06", "O 0.00 -2.76 -0.52", "O 0.00 -0.49 2.81", "O 0.00 -0.53 -2.83", "O 1.97 1.26 1.84", "O -1.97 1.26 1.84", "Ti 0.00 1.40 -2.63", "O -1.84 1.41 -1.98", "O 1.84 1.41 -1.98", "Ti 1.86 -2.61 -0.08", "Ti -1.86 -2.61 -0.08", "Ti -1.91 -0.54 2.53", "Ti 1.91 -0.54 2.53", "Ti 0.00 -2.47 -2.48", "O 1.91 -2.31 1.83", "O -1.91 -2.31 1.83", "O -1.88 -2.42 -2.06", "O 1.88 -2.42 -2.06", "O -1.93 3.29 0.33", "O 1.93 3.29 0.33", "O 3.82 1.25 -0.44", "O -3.82 1.25 -0.44", "O 0.00 3.14 2.72", "O 0.00 3.29 -2.86", "O 3.73 -2.29 -0.44", "O -3.73 -2.29 -0.44", "Ti -1.89 3.29 2.38", "Ti 1.89 3.29 2.38"], "highest_saddle": ["C 0.00 0.00 0.00", "O -0.69 -0.60 -0.95", "O 0.75 -0.60 0.90", "O -0.79 1.02 0.68", "O 0.87 1.07 -0.75", "Ti 1.19 1.53 1.28", "Ti -1.08 1.52 -1.39", "O -0.92 -2.70 0.77", "O 1.00 -2.69 -0.87", "Ti 1.01 -2.68 1.08", "Ti -0.92 -2.67 -1.18", "O -2.81 1.34 -0.84", "O -2.77 -0.65 1.54", "O 2.91 1.33 0.74", "O 2.83 -0.64 -1.64", "Ti -2.91 1.22 1.17", "O 1.06 1.18 3.07", "Ti 2.97 1.22 -1.28", "O -0.97 1.16 -3.17", "O 0.92 3.25 1.56", "O -0.84 3.25 -1.67", "O -2.79 -2.49 -0.84", "O 2.88 -2.48 0.74", "Ti 0.98 -0.65 3.73", "O 1.00 -2.39 3.00", "Ti -2.81 -2.55 1.15", "Ti -0.90 -0.66 -3.85", "O -0.92 -2.38 -3.10", "Ti 2.89 -2.54 -1.25", "O -0.92 -0.59 3.96", "O 1.00 -0.59 -4.07", "O -2.68 3.12 1.52", "O -2.84 1.25 3.11", "O 2.76 3.12 -1.63"]}, "warnings_in_any_run_including_those_set_aside": {"cutoff_below_recommended": "The cutoff of 420 eV is below the recommended 500 eV.", "lost_moment": "An atom or the cell lost its initial magnetic moment.", "changed_spin": "The magnetic moment of an atom or the cell changed by 0.4 Bohr magnetons between two SCF runs.", "neb_end_point": "The last end point is at least 0.514 eV higher than another geometry on the same side of the energy maximum, so the barrier from this end point is underestimated.", "barrier_in_doubt": "The path is highest at an end point, so it has no barrier, to the accuracy of force_tolerance."}, "run_times": ["a first look at one charge, with several r²SCAN relaxations side by side, in our DFT code (97 atoms): 465 s on 16 vCPUs (AMD EPYC).", "a stretch of the search, which is many r²SCAN relaxations and elastic bands, in our DFT code, 3 runs (97 to 217 atoms): 1,724 to 6,264 s each on 16 vCPUs (AMD EPYC).", "r²SCAN single point, in our DFT code, 2 runs (97 atoms): 21 to 22 s each on 16 vCPUs (AMD EPYC).", "r²SCAN single point, at the higher cutoff and on the finer mesh, in our DFT code, 2 runs (217 atoms): 213 to 233 s each on 16 vCPUs (AMD EPYC).", "relaxations in r²SCAN and then in HSE06, in our DFT code (97 atoms): 120 s on 16 vCPUs (AMD EPYC).", "elastic bands in r²SCAN and then in HSE06, with their ends' relaxations, in our DFT code (97 atoms): 412 s on 16 vCPUs (AMD EPYC).", "HSE06 single point, in our DFT code (97 atoms): 64 s on 16 vCPUs (AMD EPYC).", "r²SCAN single points that test a closed shell against spin-polarised states, in our DFT code, 3 runs (97 to 217 atoms): 66 to 246 s each on 16 vCPUs (AMD EPYC)."]}